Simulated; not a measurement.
{"formula": "BaAuAs", "space_group": "P6_3/mmc", "property": "Seebeck coefficient against doping and temperature", "of": {"carriers": "holes"}, "method": {"name": "Boltzmann equation at a constant relaxation time, on r²SCAN's bands with spin–orbit coupling and without rVV10", "program": "The DFT code and BoltzTraP2 26.3.1", "known_error": "In our tests on six undoped semimetals at 300 K, it had the wrong sign in four, and missed the measured coefficients by 9 to 177 μV/K. In later tests with the DFT code on ScAs and WSi₂, whose bands overlap by over 1 eV, it had the right signs, and missed their small coefficients by up to 7 μV/K. Our only test on a doped crystal whose bands overlap by over 0.1 eV in r²SCAN was Cu₃SbSe₄, which is really a semiconductor, and there it missed measured coefficients by up to 340 μV/K. Our checks add no k-points between the lines that a note describes, so a value can occasionally be off by several times what they show, above all where many bands cross near an edge, as in a supercell. The valence and conduction bands come so close near the Fermi level that the interpolation may not follow them, which our checks wouldn't show. That can put the mean conductivities about 10% off, the first set's mean coefficients about 10% or 10 μV/K, whichever is more, and the other values perhaps further."}, "notes": ["Each mass is that of one parabolic band with as many holes and the same conductivity or Seebeck coefficient. Those are of the holes alone, and count the undoped crystal's own among them.", "While one sign of carrier conducts, the coefficient depends on how the relaxation time changes with energy, and not on its length. The second set of values has scattering in proportion to the density of states, which in doped crystals missed measurements by more, nearly always falling short, and sometimes had the wrong sign. Among undoped semimetals it had the measured sign in CoSi, NbP, NbAs, TaAs and ScAs, but on r²SCAN's bands not in Fe₂VAl.", "Doping only moves the Fermi level in the static crystal's bands, which is crude at 10²¹ per cm³. Phonon drag and polarons are left out, and whether the crystal can be so doped or so heated isn't calculated."], "caution": "Some of these results are doubtful; see the notes after them.", "structure": {"cell": {"a": 4.553, "c": 9.032}, "sites": [["Ba", "2a", 0, 0, 0], ["Au", "2c", "1/3", "2/3", 0.25], ["As", "2d", "1/3", "2/3", 0.75]], "relaxed_in": "r²SCAN+rVV10", "starting_structure": "a calculated one from the Materials Project"}, "values": {"net_doping_per_cm3": [1e+18, 1e+19, 1e+20, 1e+21], "seebeck_coefficient_microvolt_per_K": {"300 K": [16, 18, 15, 24], "600 K": [-8, -4, 18, 43], "900 K": [-24, -21, 5, 59]}, "seebeck_coefficient_with_scattering_by_density_of_states_microvolt_per_K": {"300 K": [-2, -1, -2, -7], "600 K": [-1, -1, -5, -8], "900 K": [2, 1, -4, -6]}, "seebeck_coefficient_by_axis_microvolt_per_K": {"a": {"300 K": [15, 17, 15, 24], "600 K": [-8, -5, 18, 44], "900 K": [-23, -20, 6, 61]}, "c": {"300 K": [33, 35, 32, -3], "600 K": [3, 8, 32, -9], "900 K": [-52, -47, -9, -14]}}, "conductivity_over_relaxation_time_1e18_per_ohm_m_s": {"300 K": [18, 19, 23, 48], "600 K": [21, 21, 23, 48], "900 K": [25, 25, 25, 49]}, "conductivity_over_relaxation_time_by_axis_1e18_per_ohm_m_s": {"a": {"300 K": [26, 27, 32, 69], "600 K": [30, 30, 33, 70], "900 K": [36, 35, 36, 72]}, "c": {"300 K": [1.8, 1.9, 2.8, 3.9], "600 K": [2.2, 2.3, 2.7, 3.6], "900 K": [2.9, 2.9, 2.9, 3.4]}}, "undoped_seebeck_coefficient_microvolt_per_K": {"300 K": 15, "600 K": -8, "900 K": -25}, "undoped_seebeck_coefficient_with_scattering_by_density_of_states_microvolt_per_K": {"300 K": -3, "600 K": -1, "900 K": 2}, "undoped_seebeck_coefficient_by_axis_microvolt_per_K": {"a": {"300 K": 15, "600 K": -9, "900 K": -24}, "c": {"300 K": 33, "600 K": 2, "900 K": -53}}, "undoped_conductivity_over_relaxation_time_1e18_per_ohm_m_s": {"300 K": 18, "600 K": 21, "900 K": 25}, "undoped_conductivity_over_relaxation_time_by_axis_1e18_per_ohm_m_s": {"a": {"300 K": 26, "600 K": 30, "900 K": 36}, "c": {"300 K": 1.8, "600 K": 2.2, "900 K": 2.9}}, "undoped_carriers_of_each_sign_per_cm3": {"300 K": 3.3e+19, "600 K": 5.3e+19, "900 K": 8.6e+19}, "fermi_level_below_the_valence_band_top_eV": {"300 K": [0.04, 0.05, 0.13, 0.52], "600 K": [0.04, 0.05, 0.12, 0.51], "900 K": [0.05, 0.06, 0.12, 0.5]}, "conductivity_mass_in_electron_masses": {"300 K": [0.11, 0.11, 0.16, 0.59], "600 K": [0.15, 0.16, 0.2, 0.58], "900 K": [0.21, 0.21, 0.25, 0.58]}, "seebeck_mass_in_electron_masses": {"300 K": [0.42, 0.4, 0.29, 0.78], "600 K": [0.37, 0.36, 0.32, 0.72], "900 K": [0.35, 0.35, 0.34, 0.69]}, "highest_power_factor_over_relaxation_time_1e10_W_per_m_K2_s": {"300 K": 2.6, "600 K": 8.7, "900 K": 17}, "doping_at_that_power_factor_per_cm3": {"300 K": 1e+21, "600 K": 1e+21, "900 K": 1e+21}, "seebeck_coefficient_at_that_power_factor_microvolt_per_K": {"300 K": 24, "600 K": 43, "900 K": 59}, "overlap_of_these_bands_eV": 0.26}, "ground_state": {"method": "r²SCAN+rVV10", "program": "dft", "energy_above_hull_meV_per_atom": 0, "magnetic_order": "none"}, "notes_on_the_results": {"notes": ["The undoped crystal's own electrons and holes change the coefficient by 10 μV/K or more up to 10²⁰ per cm³ at 300 K, up to 10²⁰ at 600 K and up to 10²⁰ at 900 K, and the second set's often at heavier doping and lower temperature too. Those values, of which some even have their sign reversed, hang on the overlap, and on giving electrons and holes the same relaxation time. r²SCAN can close a real gap.", "The bands have an overlap of 0.26 eV, against an overlap of 0.29 eV without spin–orbit coupling. A narrow gap or an overlap can change much with the method, and these results with it.", "Within 0.3 eV of their top, the valence bands have maxima at a point near k = (0.03, 0.03, 0) (one valley). Here k is in the reciprocal axes of the conventional cell. Valleys with a barrier of under 15 meV between them count as one. Where two bands cross, the interpolation can make the crossing look like a valley.", "The sums count the calculated bands' states within 1.2 eV of the band edges, with BoltzTraP2's limit on the Fermi function's argument (fd._FD_XMAX) set to 60. For the second set, our script finds the mean squared velocity at each energy in bins of 0.005 meV, on up to eight randomly shifted k-meshes.", "BoltzTraP2 interpolated the bands from 384 k-points that symmetry leaves distinct, and misses further points near the edges by about 5 meV. The crystal's lattice planes lie up to 9.0 Å apart, so each k-point near a band edge was put on a line of 16 across the zone, at right angles to those planes. As a check, the sums were repeated with lines of half as many, and with a Fourier series that is smoother from one line to the next, and on a coarser mesh of the interpolated bands, each time with other random shifts. That changes the given tables of Seebeck coefficients and conductivities by 4% or less, with a coefficient's size taken as at least 86 μV/K and at most 500.", "If the real crystal has a gap, even HSE06 may leave it too narrow or closed, since the structure was relaxed without one, which can move the bonds that set it.", "The undoped values hang on the overlap, and the coefficient above all on the assumption that electrons and holes have the same relaxation time. At 300 and 900 K the two sets disagree even in its sign, so the bands alone don't settle it.", "The values without an axis are for grains of all orientations side by side. It can conduct under 5% as well along c as it does at best, so the coefficient there is of little use, and a few carriers of the other sign can set it.", "The highest power factor is sought among the dopings of 10¹⁷ to 10²¹ per cm³ that give the coefficient the carriers' own sign, and leave the Fermi level within 0.5 eV of the overlap. At 300, 600 and 900 K it is still rising at one of those limits. At 300, 600 and 900 K its coefficient is under 100 μV/K in size, so the carriers' own conduction of heat would leave a poor thermoelectric."]}, "run_times": {"this_property": ["r²SCAN single point, 3 runs (6 atoms): from 5 s (75 k-points) to 11 s (726 k-points) on 4 vCPUs (AMD EPYC), summing to 23 s.", "r²SCAN single point with band energies, 3 runs (6 atoms, 405 k-points): from 10 s (bands at 18 k-points) to 23 s (bands at 147 k-points) on 4 vCPUs (AMD EPYC), summing to 44 s.", "r²SCAN single point with band energies (6 atoms, 405 k-points, bands at 373 k-points): 9 s on 16 vCPUs (AMD EPYC).", "r²SCAN+SOC single point with band energies, 4 runs (6 atoms, 405 k-points): from 13 s (bands at 30 k-points) to 23 s (bands at 149 k-points) on 16 vCPUs (AMD EPYC), summing to 77 s.", "r²SCAN+SOC single point with band energies (6 atoms, 405 k-points, bands at 106 k-points): 2.0 min on 4 vCPUs (Intel Xeon).", "BoltzTraP2, band interpolation and Boltzmann transport, 4 runs (6 atoms, 6 bands): from 21 s to 51 s (both of those: 384 irreducible k-points) on 4 vCPUs (AMD EPYC), summing to 2.3 min.", "BoltzTraP2, band interpolation and search for valleys (6 atoms, 6 bands, 284 irreducible k-points): 10 s on 4 vCPUs (Intel Xeon).", "Together these used 46 vCPU-minutes."]}}